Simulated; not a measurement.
{"subject": "A step of wet etching: the Si–Br bond of Si(SiH₃)₃–Br, attacked in water by NH₃, with 3 further water molecules", "context": "The cluster is a free molecule that stands for one site of silicon after a halogen's etch, with no lattice to hold it. The etchant is met in ammonia and the SC-1 clean. Clusters and etchants are crossed systematically, so this needn't be a workable etch, and one step's rate isn't a film's etch rate.", "cluster_smiles": "[SiH3][Si:1]([SiH3])([SiH3])[Br:2]", "etchant_smiles": "[NH3:3]", "numbered_atoms": "1 is the centre, 2 leaves it, and 3 or an atom like it attacks. Protons on N, O, S and halogens are free to move, so the names are of the starting forms.", "total_charge": 0, "method": {"search": "A learned potential (OrbMol-v2), with a correction for the solvent that we fitted to DFT, searched at random for the complexes, intermediates and saddles, with protons passing directly or by way of the other molecules. It kept only paths on which the named etchant breaks the named bond, though a water may bind the centre too, and which leave the cluster's other bonds whole. So an attack by another of the molecules, on another bond or on a capping group may be faster. Most of that search ran on a quicker network that we taught to copy the potential, which then refined the lowest. All structures are closed shells, so no path by way of radicals, or of the solid's own electrons and holes, was searched.", "structures_and_vibrations": "B3LYP-D4 in PySCF, in a C-PCM continuum of water with SMD's radii (but at least 2 Å for metals), then converged the lowest candidates, followed each saddle downhill to both its ends by relaxations in short steps, and gave the vibrations, by differences of its forces. Its basis is def2-SVP on H to F, and def2-TZVP on heavier atoms without the main groups' f functions, with diffuse functions on N, chalcogens and halogens. Every structure, vibration and energy here is from DFT or beyond. ", "energies": "Final energies are single points by PySCF, in the def2-TZVPD basis with density fitting, in SMD's continuum of water at 25 °C, with SMD18's radii for Br and I and at least 2 Å for each metal. Elements past Kr have def2's scalar-relativistic core potentials, and there is no other relativity, no spin–orbit coupling and no counterpoise correction. The second continuum is C-PCM, with 1.2 times the van der Waals radii (1.32 Å for H, and at least 2.4 Å for metals) and no surface tensions. The values in a vacuum are on the same structures. There most ions with two or more negative charges don't bind their last electrons, which only the basis holds in. CCSD(T) is a composite estimate of its basis limit in a vacuum, with ωB97M-V's solvation energy added: Hartree–Fock in quadruple zeta, MP2's correlation extrapolated from triple and quadruple zeta (both by PySCF), and Psi4's DLPNO-CCSD(T) less its local MP2 in triple zeta, with its normal cut-offs, but for a tight one on pairs and looser ones on triples. The bases are jun-cc-pV(n+d)Z for H, B to F and Al to Cl, cc-pwCVnZ for the d block, and aug-cc-pwCVnZ less its highest diffuse shell for the heavier p block, with core potentials from Cu on. The d block's outer cores and the heavier p block's d shells are correlated, and other cores are frozen. On 14 small reactions of ours, the local approximation was 0.014 eV (0.6% of their mean size) from canonical CCSD(T) on average, and at most 0.04 eV (3%), and bound every complex a little too weakly.", "charges_and_bond_orders": "Charges, Wiberg's bond orders (both in intrinsic atomic orbitals) and frontier levels are ωB97M-V's in SMD. Atoms are numbered by their lines in that point's own structure, and angles are in degrees.", "free_energies": "A free energy adds to each method's energy the zero-point and thermal terms of a rigid rotor and harmonic oscillator, with Grimme's free-rotor entropy for soft modes, at 1 mol/L. Each state is the lowest arrangement that was found for it, with no symmetry number or entropy of conformers, so values are for one bond. Changes of conformer and of hydrogen bonds, the moves of protons away from an intermediate's centre or within the reactants' and products' complexes, and a metal's uptake of water are all taken to be fast.", "barriers_and_rates": "The barrier is the largest rise in free energy along the path, from the separate reactants, their complex, or any intermediate that is reached before that rise's top. B3LYP-D4, with estimated thermal terms, judges which minima off the path are so reached. But where such a minimum seemed deep enough to raise the barrier, and its way in lay within about 30 kJ/mol of that top, ωB97M-V at 25 °C settles it for all methods. Every method's barrier is along the path that is lowest by ωB97M-V, which needn't be its own lowest. Rates are Eyring's, with no tunnelling or recrossing. The continuum is that of pure water at 25 °C at every temperature, which is a rough stand-in for a hot or concentrated bath, and its own entropy is counted in the energy. Bringing molecules together costs a gas's entropy here, so a barrier from the separate reactants probably grows too fast with temperature, by roughly 15 kJ/mol in 100 K, and these rates give no reliable activation energy."}, "known_errors": "These calculations missed their check against measurements, in every method. On 31 measured rates of molecules in water, ωB97M-V's barriers are 13 kJ/mol (17%) off on average, which is over a hundredfold in rate. It orders 49 of 53 clearly different pairs of molecules' rates rightly, but its differences are about as far off as the measured ones are large. Against 19 etch rates of Si, Ge and their compounds, each taken as one site's barrier, it's 27 kJ/mol (30%) off, and orders only 16 of 21 clear pairs rightly, so it doesn't predict selectivities. Its 22 activation energies are 30 kJ/mol (51%) too low on average. No molecule tested an oxidation, fluoride's attack on Si, or any bond of Si or Ge but Si–O, and nothing tested HfO₂, ZrO₂, a low-k film or any III–V compound but AlN. In our own tests, three new searches in place of the one, with an earlier and less thorough way of following them up, moved 102 barriers by 4 kJ/mol (6%) on average, 13 of them by over 10, and by at most 26. Converging and vibrating the structures again in a triple-zeta basis on every atom moved 21 smaller cases' barriers by 1.2 kJ/mol (1.4%) on average, and by at most 4. The forces leave out the grid's response. Adding it, on a finer grid, moved 34 structures' free energies by 0.3 kJ/mol on average (0.4% of a typical barrier), and by at most 3.", "separate_reactants": {"about": "The zero of every level is the cluster alone at 1 mol/L, and the etchant together with its waters at 1 mol/L, each in the continuum.", "cluster": {"centre": "Si2", "centre's_charge": 0.14, "centre's_neighbours": [{"atoms": "Si2–Br5", "group": "Br, which leaves", "length_ang": 2.303, "bond_order": 0.86, "charge": -0.32, "hydrogen_bonds_accepted": 0}, {"atoms": "Si2–Si1", "group": "SiH₃", "length_ang": 2.346, "bond_order": 0.97, "charge": 0.42, "angle_from_the_leaving_atom": 106}, {"atoms": "Si2–Si3", "group": "SiH₃", "length_ang": 2.346, "bond_order": 0.97, "charge": 0.42, "angle_from_the_leaving_atom": 106}, {"atoms": "Si2–Si4", "group": "SiH₃", "length_ang": 2.346, "bond_order": 0.97, "charge": 0.42, "angle_from_the_leaving_atom": 106}], "highest_filled_eV": -9.547, "lowest_empty_eV": 0.407}, "etchant_with_its_waters": {"molecules": "NH₃ + 3 H₂O", "highest_filled_eV": -10.594, "imaginary_modes_counted_as_real_per_cm": ["14i"]}}, "mechanism": "associative: the centre takes a new group, and the bond breaks afterwards", "lowest_path_found": [{"point": "the reactants' complex", "molecules": "Si₄H₉Br + NH₃ + 3 H₂O", "free_energy_at_25_C_kJ_per_mol": {"ωB97M-V": 24.3, "PBE0-D3(BJ)": 28.1, "r²SCAN-D4": 27.3, "LC-ωPBE-D3(BJ)": 26.5, "ωB97M-V in C-PCM": 28.4}, "energy_without_thermal_terms_by_ωB97M-V_kJ_per_mol": -33.3, "centre": "Si2", "centre's_charge": 0.17, "centre's_neighbours": [{"atoms": "Si2–Br5", "group": "Br, which leaves", "length_ang": 2.373, "bond_order": 0.75, "charge": -0.41, "hydrogen_bonds_accepted": 0}, {"atoms": "Si2–Si1", "group": "SiH₃", "length_ang": 2.344, "bond_order": 0.98, "charge": 0.43, "angle_from_the_leaving_atom": 97}, {"atoms": "Si2–Si3", "group": "SiH₃", "length_ang": 2.346, "bond_order": 0.97, "charge": 0.43, "angle_from_the_leaving_atom": 102}, {"atoms": "Si2–Si4", "group": "SiH₃", "length_ang": 2.345, "bond_order": 0.97, "charge": 0.43, "angle_from_the_leaving_atom": 103}], "imaginary_modes_counted_as_real_per_cm": ["43i"]}, {"point": "saddle 1", "what": "Between the two ends of its descents, Si2–N6 forms.", "unstable_mode_per_cm": "74i", "that_mode_mostly_changes": ["Si2–N6"], "free_energy_at_25_C_kJ_per_mol": {"ωB97M-V": 40.5, "PBE0-D3(BJ)": 47.5, "r²SCAN-D4": 47.9, "LC-ωPBE-D3(BJ)": 43.6, "ωB97M-V in C-PCM": 46.6}, "energy_without_thermal_terms_by_ωB97M-V_kJ_per_mol": -18.3, "centre": "Si2", "centre's_charge": 0.13, "centre's_neighbours": [{"atoms": "Si2–Br5", "group": "Br, which leaves", "length_ang": 2.353, "bond_order": 0.79, "charge": -0.35, "hydrogen_bonds_accepted": 1}, {"atoms": "Si2–Si1", "group": "SiH₃", "length_ang": 2.351, "bond_order": 0.97, "charge": 0.44, "angle_from_the_leaving_atom": 103}, {"atoms": "Si2–Si3", "group": "SiH₃", "length_ang": 2.349, "bond_order": 0.98, "charge": 0.43, "angle_from_the_leaving_atom": 100}, {"atoms": "Si2–Si4", "group": "SiH₃", "length_ang": 2.349, "bond_order": 0.98, "charge": 0.43, "angle_from_the_leaving_atom": 100}, {"atoms": "Si2–N6", "group": "NH₃", "length_ang": 3.139, "bond_order": 0.05, "charge": -0.85, "hydrogen_bonds_accepted": 1, "angle_from_the_leaving_atom": 174}], "other_imaginary_modes_counted_as_real_per_cm": ["15i"]}, {"point": "intermediate 1", "what": "an adduct", "molecules": "Si₄H₁₂NBr + 3 H₂O", "free_energy_at_25_C_kJ_per_mol": {"ωB97M-V": -7.6, "PBE0-D3(BJ)": -0.8, "r²SCAN-D4": 1.7, "LC-ωPBE-D3(BJ)": -5.9, "ωB97M-V in C-PCM": -10.0}, "energy_without_thermal_terms_by_ωB97M-V_kJ_per_mol": -82.0, "centre": "Si2", "centre's_charge": 0.27, "centre's_neighbours": [{"atoms": "Si2–Br5", "group": "Br, which leaves", "length_ang": 2.975, "bond_order": 0.2, "charge": -0.68, "hydrogen_bonds_accepted": 1}, {"atoms": "Si2–Si1", "group": "SiH₃", "length_ang": 2.342, "bond_order": 0.98, "charge": 0.42, "angle_from_the_leaving_atom": 80}, {"atoms": "Si2–Si3", "group": "SiH₃", "length_ang": 2.343, "bond_order": 0.98, "charge": 0.42, "angle_from_the_leaving_atom": 82}, {"atoms": "Si2–Si4", "group": "SiH₃", "length_ang": 2.342, "bond_order": 0.98, "charge": 0.42, "angle_from_the_leaving_atom": 79}, {"atoms": "Si2–N6", "group": "NH₃", "length_ang": 1.932, "bond_order": 0.56, "charge": -0.76, "hydrogen_bonds_accepted": 0, "angle_from_the_leaving_atom": 176}]}, {"point": "held point 1", "what": "No clearly lower saddle was found for this part, in which Si2–Br5 breaks. So B3LYP-D4 held that bond at a series of lengths, and relaxed each structure from its neighbour, starting from an arrangement that the learned potential had searched for. This is that scan's highest point.", "scan's_lengths_ang": [2.98, 3.01, 3.17, 3.32, 3.48, 3.64, 3.8, 3.96, 4.12, 4.29], "scan's_B3LYP-D4_energies_above_a_minimum_with_the_bond_whole_kJ_per_mol": [-0.4, -0.3, 1.1, 3.9, 7.9, 12.4, 15.8, 18.7, 21.3, 23.6], "free_energy_at_25_C_kJ_per_mol": {"ωB97M-V": 21.8, "PBE0-D3(BJ)": 25.2, "r²SCAN-D4": 26.3, "LC-ωPBE-D3(BJ)": 23.0, "ωB97M-V in C-PCM": 13.4}, "energy_without_thermal_terms_by_ωB97M-V_kJ_per_mol": -47.1, "centre": "Si2", "centre's_charge": 0.31, "centre's_neighbours": [{"atoms": "Si2–Br5", "group": "Br, which leaves", "length_ang": 4.285, "bond_order": 0, "charge": -0.86, "hydrogen_bonds_accepted": 1}, {"atoms": "Si2–Si1", "group": "SiH₃", "length_ang": 2.353, "bond_order": 0.98, "charge": 0.43, "angle_from_the_leaving_atom": 65}, {"atoms": "Si2–Si3", "group": "SiH₃", "length_ang": 2.348, "bond_order": 0.99, "charge": 0.42, "angle_from_the_leaving_atom": 102}, {"atoms": "Si2–Si4", "group": "SiH₃", "length_ang": 2.351, "bond_order": 0.98, "charge": 0.42, "angle_from_the_leaving_atom": 66}, {"atoms": "Si2–N6", "group": "NH₃", "length_ang": 1.871, "bond_order": 0.67, "charge": -0.76, "hydrogen_bonds_accepted": 0, "angle_from_the_leaving_atom": 152}], "other_imaginary_modes_counted_as_real_per_cm": ["19i"]}, {"point": "the products' complex", "molecules": "Si₄H₁₂N⁺ + Br⁻ + 3 H₂O", "free_energy_at_25_C_kJ_per_mol": {"ωB97M-V": 2.6, "PBE0-D3(BJ)": 3.2, "r²SCAN-D4": 6.5, "LC-ωPBE-D3(BJ)": 2.3, "ωB97M-V in C-PCM": -3.4}, "energy_without_thermal_terms_by_ωB97M-V_kJ_per_mol": -63.1, "centre": "Si2", "centre's_charge": 0.32, "centre's_neighbours": [{"atoms": "Si2–Br5", "group": "Br, which leaves", "length_ang": 3.693, "bond_order": 0, "charge": -0.79, "hydrogen_bonds_accepted": 2}, {"atoms": "Si2–Si1", "group": "SiH₃", "length_ang": 2.354, "bond_order": 0.98, "charge": 0.42}, {"atoms": "Si2–Si3", "group": "SiH₃", "length_ang": 2.353, "bond_order": 0.98, "charge": 0.43}, {"atoms": "Si2–Si4", "group": "SiH₃", "length_ang": 2.348, "bond_order": 0.97, "charge": 0.41}, {"atoms": "Si2–N6", "group": "NH₃", "length_ang": 1.856, "bond_order": 0.68, "charge": -0.76, "hydrogen_bonds_accepted": 0}], "imaginary_modes_counted_as_real_per_cm": ["9i"]}], "barrier": {"at_25_C_kJ_per_mol": {"ωB97M-V": 40.5, "PBE0-D3(BJ)": 47.5, "r²SCAN-D4": 47.9, "LC-ωPBE-D3(BJ)": 43.6, "ωB97M-V in C-PCM": 46.6}, "range_over_the_methods_kJ_per_mol": 7.4, "that_range_as_percent_of_ωB97M-V's_barrier": 18, "by_ωB97M-V_it_runs": "from the separate reactants to saddle 1", "its_parts_by_ωB97M-V_kJ_per_mol": {"energy_in_a_vacuum": -21.8, "the_continuum": 3.6, "zero_point_energy": 6.8, "thermal_enthalpy": 1.9, "minus_T_times_entropy": 50.0}, "the_same_rise_by_the_structures'_B3LYP-D4_kJ_per_mol": 54.9}, "rates": [{"celsius": 25, "barrier_by_ωB97M-V_kJ_per_mol": 40.5, "log10_of_the_rate_per_second_with_1_mol_per_L_of_etchant": {"ωB97M-V": 5.7, "PBE0-D3(BJ)": 4.5, "r²SCAN-D4": 4.4, "LC-ωPBE-D3(BJ)": 5.2, "ωB97M-V in C-PCM": 4.6}, "log10_of_the_dilute_rate_constant_from_the_separate_reactants_by_ωB97M-V_L_per_mol_s": 5.7}, {"celsius": 80, "barrier_by_ωB97M-V_kJ_per_mol": 49.9, "log10_of_the_rate_per_second_with_1_mol_per_L_of_etchant": {"ωB97M-V": 5.5, "PBE0-D3(BJ)": 4.4, "r²SCAN-D4": 4.4, "LC-ωPBE-D3(BJ)": 5.0, "ωB97M-V in C-PCM": 4.6}}], "other_minima": [{"point": "intermediate 2", "what": "an adduct", "molecules": "Si₄H₁₁OBr + NH₃ + 2 H₂O", "free_energy_at_25_C_kJ_per_mol": {"ωB97M-V": 9.0, "PBE0-D3(BJ)": 12.4, "r²SCAN-D4": 10.3, "LC-ωPBE-D3(BJ)": 11.1, "ωB97M-V in C-PCM": 2.5}, "energy_without_thermal_terms_by_ωB97M-V_kJ_per_mol": -55.3, "centre": "Si2", "centre's_charge": 0.34, "centre's_neighbours": [{"atoms": "Si2–Br5", "group": "Br, which leaves", "length_ang": 2.885, "bond_order": 0.26, "charge": -0.69, "hydrogen_bonds_accepted": 0}, {"atoms": "Si2–Si1", "group": "SiH₃", "length_ang": 2.34, "bond_order": 0.98, "charge": 0.42, "angle_from_the_leaving_atom": 81}, {"atoms": "Si2–Si3", "group": "SiH₃", "length_ang": 2.34, "bond_order": 0.98, "charge": 0.41, "angle_from_the_leaving_atom": 81}, {"atoms": "Si2–Si4", "group": "SiH₃", "length_ang": 2.34, "bond_order": 0.98, "charge": 0.39, "angle_from_the_leaving_atom": 80}, {"atoms": "Si2–O9", "group": "OH₂", "length_ang": 1.837, "bond_order": 0.48, "charge": -0.73, "hydrogen_bonds_accepted": 0, "angle_from_the_leaving_atom": 179}], "imaginary_modes_counted_as_real_per_cm": ["31i"]}], "ways_into_side_wells": [{"from": "the reactants' complex", "to": "intermediate 2", "point": "held point 2", "what": "No lower saddle was found for this part, in which Si2–O9 forms. In its place this is the structure relaxed with Si2–O9 held apart, from which DFT falls to the bonded side when it's let go.", "force_left_on_that_bond_eV_per_ang": 0.1, "free_energy_at_25_C_kJ_per_mol": {"ωB97M-V": 31.9, "PBE0-D3(BJ)": 34.8, "r²SCAN-D4": 34.5, "LC-ωPBE-D3(BJ)": 32.9, "ωB97M-V in C-PCM": 35.1}, "energy_without_thermal_terms_by_ωB97M-V_kJ_per_mol": -23.3, "centre": "Si2", "centre's_charge": 0.14, "centre's_neighbours": [{"atoms": "Si2–Br5", "group": "Br, which leaves", "length_ang": 2.321, "bond_order": 0.83, "charge": -0.34, "hydrogen_bonds_accepted": 0}, {"atoms": "Si2–Si1", "group": "SiH₃", "length_ang": 2.346, "bond_order": 0.98, "charge": 0.42, "angle_from_the_leaving_atom": 102}, {"atoms": "Si2–Si3", "group": "SiH₃", "length_ang": 2.346, "bond_order": 0.98, "charge": 0.42, "angle_from_the_leaving_atom": 102}, {"atoms": "Si2–Si4", "group": "SiH₃", "length_ang": 2.355, "bond_order": 0.97, "charge": 0.43, "angle_from_the_leaving_atom": 106}, {"atoms": "Si2–O9", "group": "OH₂", "length_ang": 3.367, "bond_order": 0, "charge": -0.82, "hydrogen_bonds_accepted": 0, "angle_from_the_leaving_atom": 173}]}], "net_reaction": {"about": "That bond's reaction with the neutral reagent, between separate molecules in the continuum with no explicit water, each at 1 mol/L but for water, which is pure. Against eight measured equilibria, ωB97M-V's net reactions are 28 kJ/mol (109%) too favourable for the four in which HF replaces a borate's OH, and 6 (47%) off on average for the rest.", "smiles": "N + [SiH3][Si]([SiH3])([SiH3])Br >> Br + N[Si]([SiH3])([SiH3])[SiH3]", "free_energy_at_25_C_kJ_per_mol": {"ωB97M-V": 61.5, "PBE0-D3(BJ)": 65.3, "r²SCAN-D4": 61.6, "LC-ωPBE-D3(BJ)": 60.4, "CCSD(T)": 63.9, "ωB97M-V in C-PCM": 60.1}, "energy_without_thermal_terms_by_ωB97M-V_kJ_per_mol": 69.1}, "other_saddles_or_held_points": {"about": "These are the structures' own B3LYP-D4 energies, with no thermal terms, above the reactants' complex. None is on the paths above.", "list": [{"between": ["intermediate 2", "a side reaction's product"], "is_a_saddle": true, "energy_kJ_per_mol": -5.5, "changing_bonds_ang": ["Si–Br 2.86", "N–H 1.53", "O–H 1.07", "O–H 1.30", "O–H 1.13"]}]}, "starts_in_the_search": 9671, "series": ["Si–Br, with H or SiH₃ on the centre, in which what changes is the number of SiH₃ groups on the centre", "Si(SiH₃)₃–Br with each etchant"], "structures_ang": {"the separate cluster": ["Si 1.921 -0.595 1.038", "Si -0.146 0.277 0.353", "Si -1.798 -1.371 0.111", "Si 0.032 1.670 -1.526", "Br -0.856 1.632 2.076", "H 1.742 -1.371 2.292", "H 2.877 0.517 1.278", "H 2.455 -1.486 -0.024", "H -1.923 -2.139 1.376", "H -3.098 -0.729 -0.208", "H -1.415 -2.291 -0.992", "H 0.496 0.867 -2.688", "H -1.294 2.265 -1.833", "H 1.008 2.754 -1.251"], "the reactants' complex": ["Si 0.250 0.620 2.085", "Si -1.234 -0.981 1.231", "Si -0.283 -3.006 0.523", "Si -3.040 -0.172 -0.029", "Br -2.239 -1.586 3.293", "N -0.104 2.261 -1.558", "O 2.631 -0.670 -0.943", "O -0.092 -0.363 -1.072", "O 3.379 1.991 -0.729", "H 1.177 -0.058 3.029", "H -0.535 1.630 2.843", "H 1.047 1.317 1.048", "H -0.623 -3.278 -0.897", "H 1.196 -2.937 0.655", "H -0.778 -4.132 1.355", "H -2.835 1.264 -0.348", "H -4.312 -0.310 0.726", "H -3.159 -0.932 -1.300", "H -0.598 2.551 -2.405", "H 0.858 2.595 -1.643", "H -0.528 2.772 -0.780", "H 1.644 -0.622 -0.981", "H 2.823 -1.183 -0.143", "H -0.124 0.641 -1.287", "H -0.448 -0.810 -1.855", "H 2.806 2.358 -0.040", "H 3.120 1.039 -0.777"], "saddle 1": ["Si -0.882 0.025 1.809", "Si -0.695 -1.090 -0.252", "Si -2.773 -1.688 -1.169", "Si 0.869 -0.516 -1.908", "Br 0.113 -3.217 0.347", "N -1.795 1.808 -0.748", "O 1.105 2.622 -0.363", "O 2.877 1.267 1.306", "O 2.918 -1.484 1.680", "H -0.061 1.252 1.884", "H -0.458 -0.904 2.889", "H -2.311 0.371 2.024", "H -3.506 -0.507 -1.693", "H -2.549 -2.652 -2.277", "H -3.594 -2.341 -0.116", "H 0.442 0.659 -2.703", "H 2.207 -0.278 -1.314", "H 0.950 -1.698 -2.807", "H -1.895 1.653 -1.754", "H -2.691 1.553 -0.327", "H -1.717 2.821 -0.626", "H 0.222 2.210 -0.328", "H 1.670 2.093 0.244", "H 2.805 1.619 2.206", "H 2.837 0.288 1.417", "H 2.196 -2.033 1.328", "H 3.716 -1.833 1.251"], "intermediate 1": ["Si -0.914 -0.023 1.848", "Si -1.026 -0.373 -0.465", "Si -2.827 -1.718 -1.128", "Si 0.844 -0.552 -1.863", "Br 0.058 -3.000 0.415", "N -1.621 1.387 -0.997", "O 0.633 2.792 0.039", "O 2.776 1.298 0.911", "O 2.797 -1.409 1.553", "H -1.436 1.342 2.151", "H 0.459 -0.116 2.389", "H -1.790 -0.999 2.541", "H -3.887 -0.868 -1.745", "H -2.400 -2.718 -2.138", "H -3.424 -2.417 0.037", "H 0.927 0.679 -2.703", "H 2.121 -0.692 -1.133", "H 0.662 -1.706 -2.779", "H -1.761 1.490 -2.009", "H -2.498 1.679 -0.548", "H -0.882 2.063 -0.708", "H 0.363 3.313 0.809", "H 1.372 2.222 0.367", "H 3.148 1.717 1.702", "H 2.740 0.335 1.128", "H 2.014 -1.898 1.218", "H 3.552 -1.825 1.108"], "held point 1": ["Si -1.191 -0.185 1.805", "Si -1.215 -0.232 -0.547", "Si -3.148 -1.315 -1.325", "Si 0.704 -0.945 -1.702", "Br 0.890 -3.458 1.330", "N -1.383 1.562 -1.051", "O 1.121 2.605 -0.572", "O 2.410 1.575 1.582", "O 3.079 -1.074 1.789", "H -1.946 1.041 2.190", "H 0.170 -0.108 2.377", "H -1.917 -1.368 2.323", "H -3.036 -2.749 -0.958", "H -4.357 -0.732 -0.689", "H -3.257 -1.185 -2.801", "H 0.557 -2.367 -2.087", "H 0.763 -0.120 -2.942", "H 1.945 -0.731 -0.926", "H -1.590 1.679 -2.052", "H -2.121 2.064 -0.539", "H -0.468 2.061 -0.870", "H 1.595 2.185 0.193", "H 1.710 2.490 -1.333", "H 1.884 1.762 2.374", "H 2.598 0.604 1.629", "H 2.403 -1.779 1.627", "H 3.799 -1.282 1.174"], "the products' complex": ["Si -1.378 -0.073 1.452", "Si -0.866 1.189 -0.467", "Si -0.640 3.500 -0.089", "Si -2.375 0.727 -2.206", "Br 2.031 1.533 1.798", "N 0.771 0.566 -1.079", "O 2.630 -1.658 2.390", "O 1.451 -3.415 0.650", "O 0.462 -2.156 -1.544", "H -1.398 0.782 2.662", "H -2.735 -0.657 1.266", "H -0.407 -1.181 1.612", "H 0.648 3.974 -0.654", "H -0.720 3.818 1.356", "H -1.750 4.200 -0.791", "H -3.715 1.211 -1.785", "H -1.974 1.422 -3.457", "H -2.442 -0.736 -2.461", "H 1.100 1.034 -1.933", "H 1.483 0.730 -0.337", "H 0.730 -0.470 -1.278", "H 2.428 -0.706 2.233", "H 2.322 -1.829 3.294", "H 1.881 -2.776 1.273", "H 2.148 -4.045 0.413", "H -0.487 -2.348 -1.575", "H 0.802 -2.635 -0.743"], "intermediate 2": ["Si 1.370 -1.738 -2.440", "Si -0.010 -0.596 -0.934", "Si -1.437 1.029 -1.828", "Si -0.742 -1.777 0.949", "Br -1.976 -2.315 -2.158", "N -2.079 1.584 2.149", "O 0.397 2.270 1.387", "O 3.225 -0.817 0.849", "O 1.247 0.516 -0.185", "H 0.937 -1.508 -3.841", "H 1.382 -3.196 -2.161", "H 2.775 -1.248 -2.321", "H -1.535 0.898 -3.302", "H -2.793 0.935 -1.231", "H -0.913 2.395 -1.533", "H -2.190 -1.570 1.201", "H -0.471 -3.231 0.819", "H -0.009 -1.296 2.158", "H -2.674 1.241 1.391", "H -2.055 0.847 2.858", "H -2.570 2.376 2.570", "H -0.560 2.023 1.666", "H 0.327 3.123 0.932", "H 4.095 -0.578 0.489", "H 3.309 -0.697 1.809", "H 0.907 1.268 0.472", "H 2.046 0.059 0.236"], "held point 2": ["Si 0.900 0.558 -1.861", "Si 2.002 0.752 0.202", "Si 0.737 1.454 2.049", "Si 3.397 -1.084 0.680", "Br 3.409 2.563 -0.154", "N -2.331 1.797 -0.405", "O -2.107 -0.802 0.354", "O -2.690 -2.366 -1.844", "O 0.294 -2.085 0.811", "H -0.084 -0.549 -1.865", "H 0.217 1.837 -2.181", "H 1.933 0.297 -2.898", "H -0.209 0.410 2.508", "H 1.685 1.774 3.148", "H -0.017 2.685 1.695", "H 3.136 -2.201 -0.261", "H 3.191 -1.548 2.074", "H 4.815 -0.661 0.527", "H -1.610 2.445 -0.079", "H -2.346 1.868 -1.425", "H -3.225 2.168 -0.074", "H -2.165 0.179 0.097", "H -2.708 -0.911 1.106", "H -2.532 -1.811 -1.043", "H -3.620 -2.628 -1.783", "H -0.548 -1.599 0.645", "H 0.478 -2.543 -0.021"]}, "run_times": ["search by a learned potential (OrbMol-v2) plus a model of solvation (27 atoms): 794 s on 32 vCPUs (Intel Xeon).", "convergence of saddles, with the descents to their ends, by B3LYP-D4 in C-PCM water, in PySCF, 6 runs (27 atoms): 354 to 1,434 s each on 8 vCPUs (AMD EPYC, Intel Xeon).", "relaxation of the lowest candidates by B3LYP-D4 in C-PCM water, in PySCF, 5 runs (14 to 27 atoms): 30 to 577 s each on 8 vCPUs (AMD EPYC, Intel Xeon).", "vibrations by B3LYP-D4 in C-PCM water, in PySCF, 8 runs (27 atoms): 508 to 964 s each on 32 vCPUs (AMD EPYC, Intel Xeon).", "def2-TZVPD single points in PySCF, in four functionals in SMD water, and in ωB97M-V also in C-PCM and a vacuum, 14 runs (2 to 27 atoms): 14 to 1,236 s each on 4 vCPUs (AMD EPYC, Intel Xeon).", "search by a learned potential (OrbMol-v2) plus a model of solvation, 5 runs (13 to 27 atoms): 31 to 574 s each on 16 vCPUs (AMD EPYC, Intel Xeon).", "relaxed scan of a bond by B3LYP-D4 in C-PCM water, in PySCF (27 atoms): 1,325 s on 8 vCPUs (AMD EPYC).", "vibrations by B3LYP-D4 in C-PCM water, in PySCF, 2 runs (14 to 16 atoms): 174 to 197 s each on 16 vCPUs (AMD EPYC, Intel Xeon).", "relaxation of the lowest candidates by B3LYP-D4 in C-PCM water, in PySCF, 4 runs (2 to 16 atoms): 16 to 99 s each on 4 vCPUs (AMD EPYC, Intel Xeon).", "vibrations by B3LYP-D4 in C-PCM water, in PySCF, 3 runs (2 to 13 atoms): 7 to 175 s each on 4 vCPUs (AMD EPYC).", "search by a learned potential (OrbMol-v2) plus a model of solvation, 2 runs (2 to 4 atoms): 14 to 18 s each on 4 vCPUs (AMD EPYC)."]}